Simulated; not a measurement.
{"formula": "MgZn2O3", "space_group": "Imm2", "property": "electronic permittivity and Born charges", "method": {"name": "HSE06 perturbation theory, with the ions held, on the structure from r²SCAN", "program": "dft", "known_error": "In our tests of HSE06 on 19 crystals without moments, the electronic permittivity was typically 2% from the measured one, and at worst 35% too low."}, "notes": ["The indices and the reflectance, at normal incidence, hold well below the gap and above the vibrations, and the polarisability is by Clausius and Mossotti's relation. A single permittivity is a mean over directions, and the single index and the reflectance follow from the mean electronic permittivity. The principal indices are listed lowest first, and the birefringence is their spread.", "Tensors have x along a and y in the plane of a and b, and a Born tensor is that of the atom at its site's listed position, with a row for each direction of the field. An element's sites are numbered in the structure's order.", "The structure's stability wasn't tested in HSE06.", "The remaining notes are on the crystal's structure and ground state.", "The gap of an oxide of Zn, Cd, In or tetravalent Sn in r²SCAN is often half the real one."], "values": {"electronic_permittivity": 3.37, "refractive_index": 1.84, "principal_refractive_indices": [1.831, 1.835, 1.845], "birefringence": 0.015, "reflectance_below_the_gap": 0.087, "electronic_polarisability_Å3_per_formula_unit": 7.47, "electronic_permittivity_tensor": [[3.4, 0, 0], [0, 3.37, 0], [0, 0, 3.35]], "born_charges_e": [{"site": "Mg", "mean": 1.9, "tensor": [[1.83, 0, 0], [0, 1.92, 0], [0, 0, 1.97]]}, {"site": "Zn", "mean": 2.02, "tensor": [[2.08, 0, 0], [0, 2.02, -0.12], [0, 0.14, 1.98]]}, {"site": "O1", "mean": -1.94, "tensor": [[-1.69, 0, 0], [0, -2.19, 0], [0, 0, -1.94]]}, {"site": "O2", "mean": -2.0, "tensor": [[-2.14, 0, 0], [0, -1.88, -0.14], [0, -0.11, -1.99]]}]}, "structure": {"cell": {"a": 3.231, "b": 9.662, "c": 4.536}, "sites": [["Mg", "2a", 0, 0, 0], ["Zn", "4d", 0, 0.3333, 0.9961], ["O", "2b", 0, 0.5, 0.7443], ["O", "4d", 0, 0.1656, 0.7481]], "relaxed_in": "r²SCAN", "starting_structure": "a calculated one from the Alexandria database"}, "ground_state": {"method": "r²SCAN", "program": "dft", "energy_above_hull_meV_per_atom": 47, "magnetic_order": "none"}, "run_times": {"this_property": ["HSE06 single point (6 atoms, 64 k-points): 10 s on 16 vCPUs (AMD EPYC).", "HSE06 DFPT permittivity and Born charges with their ground state (6 atoms, 64 k-points): 3.8 min on 16 vCPUs (AMD EPYC).", "HSE06 DFPT permittivity and Born charges with their ground state (6 atoms, 243 k-points, 400-point k-mesh for the field's response in a reduced basis, 1,008-point k-mesh for the sum of the electric susceptibility, 48-point k-mesh for the exact exchange in that response): 7.9 min on 32 vCPUs (AMD EPYC).", "Together these used 5.3 vCPU-hours."]}}